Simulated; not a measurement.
{"formula": "CaPd12B4", "space_group": "Im-3", "property": "orbital make-up of the electronic states", "method": {"name": "r²SCAN, with Löwdin's projections of the states", "program": "our DFT code", "known_error": "In our tests on 61 crystals, our DFT code and VASP agreed within 0.05 eV on a centre and 1 point on a share nine times in ten, but another choice of orbitals often changes a share by 10 to 60% of itself, and typically moves a centre by 0.1 eV, or by 0.3 for an early metal's d and 0.7 for a metal's p."}, "notes": ["Our DFT code projects the states on free atoms' orbitals, made orthogonal by Löwdin's method, and our own script averages over energy, so counts and shares are approximate.", "A shell's centre is the mean energy of the middle 80% of its filled states, over all its element's atoms, and its marks are the means around their 10% and 90% points. Its count includes its share of the bonds, so a formally empty shell has one too.", "Energies are from the Fermi level, and states are counted down to −12 eV, or −17 for B 2p. A shell may have gaps between its marks, so its centre is a mean and needn't be a level. Weight in a distant band can pull a mark far out, and the centre too.", "Densities of states are of both spins, and are converged to about 5%, except beside narrow peaks and in dips. Those at the Fermi level are averaged over about 0.1 eV, so beside a steep edge they take in its tail.", "The rest of the states lies in shells that aren't named, such as most elements' outer s, or in no orbital, as between the atoms. Most metals' empty p shells aren't projected on, so their neighbours' counts and shares take in part of that weight.", "The empty d shell of Ca is projected on for the shares, and not for the counts.", "The d shell of Ca is wide enough to take in part of the neighbours' states, so its weight at the Fermi level can be too high."], "values": {"filled_shells": {"Pd 4d": {"electrons_per_atom": 9.3, "centre_eV": -2.85, "lower_mark_eV": -5.0, "upper_mark_eV": -1.2}, "B 2p": {"electrons_per_atom": 2.3, "centre_eV": -4.43, "lower_mark_eV": -6.0, "upper_mark_eV": -1.0}}, "states_at_the_fermi_level_per_eV_per_atom": 0.31, "mean_states_per_eV_per_atom_in_ranges_from_the_fermi_level": {"−1.5 to 0 eV": 0.98, "−0.3 to 0 eV": 0.5, "0 to 0.3 eV": 0.24, "0 to 1.5 eV": 0.23}, "shares_at_the_fermi_level_percent": {"Pd 4d": 46, "B 2p": 19, "Ca 3d": 5, "the rest": 30}, "states_at_the_fermi_level_per_eV_per_atom_of_its_element": {"Ca 3d": 0.25, "Pd 4d": 0.2, "B 2p": 0.25}}, "structure": {"cell": {"a": 7.837}, "sites": [["Ca", "2a", 0, 0, 0], ["Pd", "24g", 0, 0.1811, 0.3226], ["B", "8c", 0.25, 0.25, 0.25]], "relaxed_in": "r²SCAN", "starting_structure": "a calculated one from the Alexandria database"}, "ground_state": {"method": "r²SCAN", "program": "our DFT code", "energy_above_hull_meV_per_atom": 68, "magnetic_order": "none"}, "notes_on_the_results": {"notes": ["Within 1.5 eV of the Fermi level the density of states, per eV and atom and averaged over about 0.1 eV, is highest (2.30) at −1.45 eV. It stays above half of that from −2.28 to −1.12 eV, which reaches beyond those 1.5 eV. Within 1.5 eV of the Fermi level it is lowest (0.18) at +0.45 eV."]}, "run_times": {"this_property": ["Our DFT code, r²SCAN single point with density of states, 2 runs (17 atoms, 7×7×7 k-mesh, 12×12×12 k-mesh for the density of states): 31 to 38 s each on 16 vCPUs (Intel Xeon).", "Of these, the runs added for the analysis of the shells (methods run: r²SCAN) used 10 vCPU-minutes.", "Of these, the runs added for the analysis of the Fermi level (methods run: r²SCAN) used 8.3 vCPU-minutes.", "A calculation may also rest on runs that weren't added for it."]}}